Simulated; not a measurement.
{"formula": "Sr4P", "space_group": "Fdd2", "property": "Bader charges", "method": {"name": "r²SCAN+rVV10, with Bader's analysis of the density", "program": "our DFT code", "known_error": "In our tests on over 100 crystals, our DFT code's and VASP's mean charges of an element differed by 0.01 e in the median, and by about 0.3 e at most, in perchlorates, where our DFT code's match a calculation with all the electrons."}, "notes": ["Sites are numbered by element in the order of the structure's list, and are given only where an element's atoms differ by 0.05 e or more.", "A Bader charge is not an oxidation state: in a salt it's usually smaller, and in an alloy it also counts how the atoms share the space.", "Our own script averages the atoms' charges, and gives any maximum of the density on a bond between two like atoms of a non-metal or metalloid to those atoms."], "caution": "Some of these results are doubtful; see the notes after them.", "values": {"mean_charges_e": null}, "structure": {"cell": {"a": 14.376, "b": 14.591, "c": 8.613}, "sites": [["Sr", "16b", 0.1231, 0.0876, 0], ["Sr", "16b", 0.1198, 0.0862, 0.4943], ["P", "8a", 0, 0, 0.236]], "relaxed_in": "r²SCAN+rVV10", "starting_structure": "a calculated one from the Alexandria database"}, "ground_state": {"method": "r²SCAN+rVV10", "program": "our DFT code", "energy_above_hull_meV_per_atom": 65, "magnetic_order": "ferromagnetic", "kind_of_order_is_decided_in_this_method": false}, "notes_on_the_results": {"notes": ["A run for this analysis departs from the ground state's: a moment differs by 1.97 μB. So one of the two isn't converged, or they are in different states. For that reason its figures, which follow, don't count as the crystal's values.", "Bader charges, in e, as each element's mean: Sr +0.57 and P −2.27.", "Where an element's atoms differ, their charges by site are: Sr1 +0.01 and Sr2 +1.13.", "The atoms' regions have mean volumes, in Å³, of: Sr 44.0 and P 49.6.", "The remaining notes are on the crystal's structure and ground state.", "DFT often gives a metal weak moments that the real one lacks, so this one's may not be real.", "The ground state's bands, in r²SCAN+rVV10, touch or overlap only slightly, and that functional can close a real gap."]}, "run_times": {"this_property": ["Our DFT code, r²SCAN+rVV10 single point with Bader charges, 2 runs (10 atoms, 6×6×6 k-mesh, spin-polarised): 4.7 to 7.7 min each on 16 vCPUs (AMD EPYC)."]}}